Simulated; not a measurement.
{"capacitor": "A film of wurtzite Zn₀.₆₇Mg₀.₃₃O (0001), 8 cation planes thick, at the polar bulk's lattice, between Re(0001) electrodes", "model": "It's a periodic stack at 0 K, which starts as one domain with abrupt, coherent interfaces, though the search may move their outermost anions. One slab of the electrode joins the film's top to the next image's bottom, which shorts the capacitor. The cell's area is 27.2 Å², each plane has 3 of the film's cations, and the electrodes are strained onto it. The alloy is one ordered arrangement, with the same composition in every layer, and its rarer cations in zigzag chains of neighbours across the film, so its gap can differ from a random alloy's. Unless a change is named, the film starts stoichiometric, in whole bilayers. Polarisation is counted from the flat, layered form's, so it points to the metal-polar face.", "method": "Plane-wave PAW DFT in VASP 6.6.1 at 520 eV, with 6 irreducible k-points, Gaussian smearing of 0.15 eV and no spin. For each face the learned potential PET-MAD proposed structures, from a basin-hopping search of the registry and the outermost atoms' places, at one orientation of the electrode. Where it found several low ones, they were ranked by three DFT steps each, in a film of 6 cation planes whose middle was held as in the bulk. The whole stack's atoms and its third cell vector were then relaxed in r²SCAN+rVV10, with PET-MAD proposing the steps. Every other method is a single point on that structure. A barrier is the distance from the Fermi level to the film's band edge, extrapolated to its outermost cations along the straight line of the electrostatic potential at its middle's atoms, whose slope is the field. In a polar (001) fluorite that line is fitted with a tail from each face, which falls to 31% a plane, so its field is the one that the middle would have without the faces' distortions. r²SCAN+rVV10's edges are those of a crystal that repeats the film's middle, on a Γ-centred mesh and without spin–orbit coupling. Each other method's edges are those, moved by its difference from r²SCAN+rVV10 in the bulk. r²SCAN+rVV10, PBEsol, LDA and RPBE, whose gaps are too small, are each self-consistent in the whole stack. The values with HSE06's edges keep r²SCAN+rVV10's potential and Fermi level in the stack. The polarisation is the Berry phase of the crystal that repeats the middle, and the displacement field adds the electrons' response to the film's field, by PBEsol's optical permittivity. A layer's offset is null where it lacks a fifth or more of the bulk's anions. A contact is a pair within 1.2 times the sum of its covalent radii, and isn't a bond where anions lie between two metals.", "known_errors": "These ideal interfaces miss our marks against measured ones, which are rough, oxidised and full of defects. Our 52 barriers with HSE06's edges are a mean of 0.6 eV (28%) off, counting three that we couldn't calculate as wholly wrong, and their changes between electrodes 0.47 eV (94%), with 71% of signs right. In GaN the Fermi level always came out too near the valence band, by up to 1.2 eV. In our own tests, HSE06 in the whole stack differed from its edges alone by a mean of 0.15 eV, and by up to 0.7 (25%). An electrode twice as thick moved two stacks' barriers by up to 0.07 eV (3%), and Quantum ESPRESSO matched VASP's PBEsol barriers to a mean of 0.01 eV (under 1%). The barriers' changes on switching also miss our mark. Eight are a mean of 0.7 eV (130%) from measured ones, which is worse than guessing no change. SrRuO₃'s screening length on BaTiO₃ is 2.1 and 3.4 times two measured ones. An electrode twice as thick moved two stacks' changes by 0.05 eV (14 and 10%). Faces of nearly the same energy can have very different barriers, and the search can miss a lower one. Between HfO₂, Hf₀.₅Zr₀.₅O₂ and ZrO₂ on one electrode, beyond the usual shift between those films, 30% of the barriers differed by over 0.25 eV (14% of their mean), and the worst by 2.5 eV, which can reverse the change on switching. So such a difference may come from the face that was found, and not from the film or electrode.", "numerical_checks": "The relaxation took 8 DFT points, and left a largest force of 0.026 eV/Å. A single point with spin ended with no moment over 0.05 µB. A finer k-mesh moves PBEsol's barriers by up to 0.021 eV (1.3% of its gap), and the voltage across the film from 0.802 to 0.776 V (by 3%).", "doubts": ["Some of these results are doubtful; see the notes after them."], "the_film's_bulk": {"lattice": "stress-free", "atoms_in_its_cell": 12, "that_cell's_r²SCAN+rVV10_edges_A": [5.607, 5.609, 5.167], "angles_deg": [90.0, 90.0, 120.0], "gaps_eV": {"r²SCAN+rVV10": 2.15, "PBEsol": 1.62, "LDA": 1.66, "RPBE": 1.83, "HSE06": 3.45}, "the_polar_phase's_r²SCAN+rVV10_polarisation_across_the_film_uC_per_cm2": 82.8, "its_PBEsol_optical_permittivity": 4.1}, "the_electrodes": {"crystal": "hcp Re", "face": "Re(0001)", "r²SCAN+rVV10_bulk_a_b_c_A": [2.756, 2.756, 4.456], "principal_strains_to_fit_the_film_percent": [1.8, 1.7], "atomic_planes": 6, "atoms_in_its_first_plane": {"Re": 4}}, "on_switching": {"about": "The downward state is the upward one inverted. Each polarity has its own lowest interfaces, so these include any change in their bonding or registry, which a real electrode may not follow. The effective screening length is ε₀ times the barrier's change over the displacement field's, and is negative where that bonding outweighs the imperfect screening.", "either_electrode": {"electron_barrier_with_the_polarisation_pointing_away_less_towards_it_eV": {"r²SCAN+rVV10": -0.89, "PBEsol": -0.8, "LDA": -0.77, "RPBE": -0.85, "the_methods_agree_in_sign": "yes", "PBEsol_on_a_finer_k-mesh": -0.78}, "r²SCAN+rVV10_effective_screening_length_A": -0.046}}, "polarised_upwards": {"outcome": "It stays polar, with 102% of the bulk's polarisation across its middle.", "between_the_outermost_cation_planes_A": 18.15, "barriers_at_the_bottom_and_top_eV": {"HSE06's edges on r²SCAN+rVV10's line-up": {"for_electrons": [-0.01, 0.88], "for_holes": [3.45, 2.56]}, "r²SCAN+rVV10": {"for_electrons": [-0.4, 0.49], "for_holes": [2.54, 1.65]}, "PBEsol": {"for_electrons": [-0.61, 0.2], "for_holes": [2.22, 1.42]}, "LDA": {"for_electrons": [-0.59, 0.18], "for_holes": [2.24, 1.47]}, "RPBE": {"for_electrons": [-0.49, 0.35], "for_holes": [2.32, 1.47]}, "PBEsol_on_a_finer_k-mesh": {"for_electrons": [-0.59, 0.19], "for_holes": [2.2, 1.42]}}, "upward_field_in_the_film_MV_per_cm": {"r²SCAN+rVV10": 4.9, "PBEsol": 4.4, "LDA": 4.2, "RPBE": 4.7}, "r²SCAN+rVV10_in_the_middle": {"upward_polarisation_of_its_structure_at_no_field_uC_per_cm2": 84.7, "upward_displacement_field_uC_per_cm2": 86.5, "strain_across_the_film_percent": 0.2}, "r²SCAN+rVV10_cation_planes_from_the_bottom": {"height_A": [0.0, 2.57, 5.15, 7.74, 10.33, 12.91, 15.5, 18.15], "cations'_offset_above_their_layer's_anions_A": [0.98, 0.63, 0.62, 0.62, 0.62, 0.62, 0.62, 0.68], "that_offset_in_the_bulk_A": [0.61, 0.61, 0.61, 0.61, 0.61, 0.61, 0.61, 0.61], "states_at_the_Fermi_level_per_eV_and_cation": [0.028, 0.0036, 0.0012, 0.00042, 0.00028, 0.00095, 0.0076, 0.037], "cations'_mean_Bader_charge_e": [1.04, 1.4, 1.41, 1.41, 1.41, 1.41, 1.4, 1.19]}, "r²SCAN+rVV10_interfaces": {"bottom": {"outermost_cations_to_the_electrode's_first_plane_A": 2.57, "that_plane's_buckling_A": 0.14, "outermost_non-metals'_heights_beyond_those_cations_A": {"O": [0.32, 1.28, 1.33]}, "contacts_from_the_film_to_the_electrode": [{"pair": "O–Re", "per_nm2": 25.7, "shortest_and_mean_A": [2.07, 2.13]}, {"pair": "Zn–Re", "per_nm2": 18.4, "shortest_and_mean_A": [2.77, 2.98]}, {"pair": "Mg–Re", "per_nm2": 11.0, "shortest_and_mean_A": [3.01, 3.07]}], "this_face_has_reacted": "The electrode took 2 of the film's O in each cell, against 3 of its cations in a plane.", "Bader_charge_of_the_electrode's_nearer_half_e_per_nm2": 6.03, "outermost_non-metals'_mean_Bader_charges_e": {"O": -1.24}, "search": "PET-MAD relaxed 192 structures, and DFT tried 4. In J/m² over the chosen one they had 0.10, 0.14, 0.00, 0.19 in r²SCAN+rVV10, roughly, and -0.11, -0.08, 0.00, 0.01 on PET-MAD."}, "top": {"outermost_cations_to_the_electrode's_first_plane_A": 2.54, "that_plane's_buckling_A": 0.1, "outermost_non-metals'_heights_beyond_those_cations_A": {"O": [-0.69, -0.68, -0.67]}, "contacts_from_the_film_to_the_electrode": [{"pair": "Zn–Re", "per_nm2": 22.0, "shortest_and_mean_A": [2.85, 2.87]}, {"pair": "Mg–Re", "per_nm2": 3.7, "shortest_and_mean_A": [2.9, 2.9]}], "Bader_charge_of_the_electrode's_nearer_half_e_per_nm2": -1.42, "outermost_non-metals'_mean_Bader_charges_e": {"O": -1.4}, "search": "PET-MAD relaxed 192 structures, and DFT tried 4. In J/m² over the chosen one they had 0.00, 0.03, 0.62, 0.60 in r²SCAN+rVV10, roughly, and 0.00, 0.13, 0.19, 0.30 on PET-MAD."}}, "r²SCAN+rVV10_structure": {"formula": "O24Mg8Zn16Re24", "cell_A": [[5.607, 0.0, 0.0], [-2.804, 4.858, 0.0], [0.558, -0.391, 34.15]], "atoms_x_y_z_A": "Re -1.45 3.66 -6.98; Re 1.35 3.67 -6.97; Re -0.04 1.25 -6.96; Re 2.76 1.25 -6.96; Re 1.34 0.41 -4.67; Re 4.15 0.41 -4.67; Re -0.05 2.92 -4.66; Re 2.75 2.91 -4.65; Re -0.04 1.32 -2.64; Re 2.74 1.29 -2.64; Re 1.37 3.57 -2.51; Re -1.44 3.57 -2.50; O 4.15 0.53 -1.33; O 1.33 0.50 -1.28; O 1.58 3.15 -0.32; Zn 3.14 2.06 -0.01; Mg 2.69 4.74 0.00; Zn -0.27 3.11 0.01; O 2.82 1.61 1.89; O 0.02 0.06 1.92; O -0.04 3.30 2.00; Zn 1.85 3.25 2.50; Zn -0.94 1.65 2.60; Mg 1.86 0.06 2.60; O 1.87 3.28 4.49; O -0.94 1.64 4.55; O 1.84 0.05 4.55; Zn 0.00 3.28 5.13; Mg 5.59 0.03 5.16; Zn 2.79 1.67 5.17; O 0.01 3.28 7.11; O 0.01 0.03 7.12; O 2.80 1.65 7.13; Mg 1.88 0.03 7.73; Zn -0.92 1.66 7.74; Zn 1.87 3.27 7.76; O 1.86 0.02 9.69; O -0.92 1.63 9.71; O 1.88 3.27 9.73; Mg 0.01 0.02 10.33; Zn 0.00 3.27 10.33; Zn 2.81 1.63 10.33; O 0.05 0.01 12.29; O 2.82 1.61 12.29; O 0.01 3.27 12.30; Zn 1.90 3.25 12.88; Zn -0.91 1.63 12.89; Mg 1.90 0.01 12.98; O 1.88 3.25 14.84; O -0.93 1.62 14.85; O 1.86 0.00 14.96; Mg 5.56 0.00 15.50; Zn 0.03 3.20 15.50; Zn 2.83 1.67 15.51; O 2.78 4.85 17.45; O 0.06 3.19 17.47; O 2.85 1.67 17.48; Mg -0.91 4.85 17.86; Zn -0.90 1.61 18.29; Zn 1.90 3.25 18.30; Re 0.50 2.47 20.66; Re 3.32 2.46 20.66; Re 4.73 0.04 20.66; Re 1.92 0.04 20.76; Re 0.51 0.86 22.75; Re 1.92 3.28 22.75; Re -0.89 3.27 22.76; Re 3.34 0.85 22.76; Re 0.51 2.48 25.06; Re 3.31 2.48 25.06; Re 1.91 0.05 25.07; Re 4.71 0.05 25.08"}}, "notes_on_the_results": {"doubts": ["In this stack, the bottom face reacted in the search and isn't abrupt, as the electrode took 2 of the film's O in each cell, against 3 of its cations in a plane.", "In this stack, in r²SCAN+rVV10 a band edge at a face is within 0.3 eV of the Fermi level or past it, so carriers may spill into the film and screen it more than they would with the true gap."]}, "run_times": ["r²SCAN+rVV10 relaxation of the film's bulk crystal in VASP (12 atoms): 1,563 s on 32 vCPUs (AMD EPYC).", "r²SCAN+rVV10, PBEsol, LDA, RPBE, TASK band edges of the film's bulk crystal in VASP (12 atoms): 233 s on 32 vCPUs (AMD EPYC).", "HSE06 band edges of the film's bulk crystal in VASP (12 atoms): 1,247 s on 32 vCPUs (AMD EPYC).", "r²SCAN+rVV10 Berry phases and PBEsol optical permittivity of the film's bulk crystal in VASP (12 atoms): 594 s on 32 vCPUs (AMD EPYC).", "r²SCAN+rVV10 relaxation of an electrode's bulk crystal in VASP (2 atoms): 252 s on 16 vCPUs (AMD EPYC).", "search for an interface's structure with the learned potential PET-MAD, 2 runs (48 atoms): 260 to 276 s each on 32 vCPUs (AMD EPYC, Intel Xeon).", "first relaxation of a capacitor with the learned potential PET-MAD, 8 runs (60 to 72 atoms): 14 to 21 s each on 8 vCPUs (AMD EPYC, Intel Xeon).", "r²SCAN+rVV10 relaxation of a capacitor in VASP, with steps from PET-MAD, 9 runs (60 to 72 atoms): 1,129 to 4,819 s each on 32 vCPUs (AMD EPYC, Intel Xeon).", "r²SCAN+rVV10 single point of a capacitor in VASP, with Bader charges by critic2 (72 atoms): 1,194 s on 32 vCPUs (AMD EPYC).", "PBEsol, LDA, RPBE single points of a capacitor in VASP (72 atoms): 1,254 s on 32 vCPUs (AMD EPYC).", "PBEsol single point of a capacitor in VASP (72 atoms): 855 s on 32 vCPUs (AMD EPYC).", "r²SCAN+rVV10 single point of a capacitor with spin in VASP (72 atoms): 2,249 s on 32 vCPUs (Intel Xeon).", "r²SCAN+rVV10 band edges and Berry phase of a crystal that repeats the film's middle in VASP (12 atoms): 99 s on 32 vCPUs (Intel Xeon)."]}